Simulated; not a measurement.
{"formula": "AgAlGe2O6", "space_group": "C2/c", "property": "point defect", "of": {"defect": "Al on Ge's site"}, "method": {"name": "r²SCAN supercell at one k-point, searched from several starting structures in PBEsol, relaxed in VASP, given its energies by single points in our DFT code, corrected for its size, and set against HSE06's band edges", "program": "VASP 6.6.1 for the supercells' structures, with our DFT code for their energies, our DFT code for the band edges and the permittivity, and pydefect 0.10.1 for the correction", "known_error": "This sort of defect wasn't checked systematically, but donors' levels deeper than 0.1 eV were 0.4 eV from measured ones on average, and anion vacancies' 0.6 eV, and localised holes were up to 0.8 eV too deep; formation energies were 0.5 eV off for Schottky and Frenkel pairs, nearly all in halides, and a like calculation of neutral oxygen vacancies was 0.8 eV off. All those tests but the oxygen vacancies' had VASP's energies for the supercells, and not our DFT code's. The cells weren't relaxed again in our DFT code, which would usually change the energies only slightly. A capture's relaxation and emission peak are more sensitive to that."}, "notes": ["Charges from +1 to −1 were calculated, in a supercell of 80 atoms whose images lie 10.2 Å apart. There, at one mean-value k-point, away from Γ, VASP relaxed eight defect structures with PBEsol, and then, with r²SCAN, the best at each charge that the defect held. A relaxation stops, often at its first step in the second functional, once it is predicted to gain under 4 meV more in the first or 8 meV in the second, and that gain is counted. One that runs out of steps may have up to 50 meV left. The size correction (after Kumagai and Oba) uses a static permittivity of 6.1 to 8.9 by axis.", "The remaining notes are on the crystal's structure and ground state.", "r²SCAN puts Cu's and Ag's filled d levels too high, so such a compound's gap is typically 0.8 to 1.5 eV too narrow, and can close."], "caution": "Some of these results are doubtful; see the notes after them.", "structure": {"cell": {"a": 9.997, "b": 10.932, "c": 5.432, "beta": 112.04}, "sites": [["Ag", "4e", 0, 0.0978, 0.25], ["Al", "4e", 0, 0.7855, 0.25], ["Ge", "8f", 0.1907, 0.417, 0.1875], ["O", "8f", 0.0928, 0.2894, 0.045], ["O", "8f", 0.1233, 0.1125, 0.6932], ["O", "8f", 0.1537, 0.4577, 0.4688]], "relaxed_in": "r²SCAN", "starting_structure": "a calculated one from the Alexandria database"}, "values": {"host_band_gap_eV": 3.24, "stable_charges": [0, -1], "further_charges_may_be_stable": true, "transition_levels": [{"charges": "0/-1", "above_valence_band_eV": 1.33, "below_conduction_band_eV": 1.91, "kind": "hole localised at the defect"}], "formation_energy_with_fermi_level_at_valence_band_top_eV": {"0": 0.72, "-1": 2.05}, "formation_energy_with_fermi_level_in_mid_gap_eV": 0.43, "growth_for_these_energies": {"chemical_potentials_from_elements_at_0_K_eV": {"Al": -7.09, "Ge": -3.82}, "in_equilibrium_with": ["the phases into which the crystal would decompose, in its place", "elemental Ag", "solid GeO₂ from the Materials Project", "solid AgAlO₂ from the Materials Project", "solid Al₂GeO₅ (structure by analogy)"]}, "unpaired_electrons": {"0": 1, "-1": 0}, "capture_of_a_carrier": {"charge_before": 0, "captures": "electron", "zero_phonon_line_eV": 1.9, "relaxation_energy_eV": 1.01, "mean_phonon_energy_meV": 63, "huang_rhys_factor": 16.2, "classical_barrier_to_nonradiative_capture_eV": 0.2, "emission_peak_if_radiative_eV": 0.89, "emission_width_at_300_K_eV": 0.65}}, "ground_state": {"method": "r²SCAN", "program": "our DFT code", "energy_above_hull_meV_per_atom": 75, "magnetic_order": "none"}, "notes_on_the_results": {"notes": ["Aligned by the mean electrostatic potential, HSE06's valence-band top lies 0.90 eV below r²SCAN's, and its conduction-band bottom 0.40 eV above r²SCAN's, whose gap is 1.94 eV with the supercell's settings. Unless it is said below, a deep level stays put while those edges move, so its depth changes by that edge's shift.", "The formation energies and levels are from single points in our DFT code with r²SCAN, at the same k-point, on the structures that VASP relaxed: the perfect cell's and the defect's at a charge of −1, and also as the trapped hole distorts it. The elements' energies are our DFT code's too, as the chemical potentials are. The structures, the spins, the orbitals that decide which states count and the relaxation that follows a capture are VASP's. So are r²SCAN's own gap and band edges above, and the energy by which the perfect crystal traps a carrier, which therefore compares only roughly with the energies here.", "At the level (0/−1) the hole is localised on a single Ag (one with 4 O neighbours). Its energy is taken from the orbital that it empties, in the distorted cell with that orbital filled, since r²SCAN would spread it out, and moves with the valence-band top from r²SCAN to HSE06. It isn't known whether the defect can turn positive, since no starting structure put a second hole into the first one's distortion.", "At a charge of −1, it has 4 O at 1.72 to 1.76 Å, where Ge had 4 O at 1.71 to 1.76 Å. At a charge of 0 the defect has the localised hole. 71% of its orbital is on one Ag, with 15% in all on two O nearby. The Ag's 4 bonds to O, of 2.28 to 2.64 Å, shorten by between 0.02 and 0.19 Å.", "By these energies the crystal can't form from O₂ at 1000 K and 1 bar (−1.10 eV for O), so, of the growths that its competing phases allow, the one that needs the least of that gas is taken, whether or not it is the best. These energies put the crystal 75 meV per atom above its competing phases of other formulas, so it is taken as level with them, which narrows the chemical potentials' range or fixes them.", "At a charge of 0 the defect can capture an electron from the conduction-band bottom, which frees 1.90 eV. The atoms then move, by 4.0 amu^½ Å in mass-weighted distance, and give 1.01 eV to phonons, so the emission peaks at 0.89 eV. Of that relaxation, 0.31 eV is the correction for the cell's size, mostly for the ions' polarisation beyond it. The motion and its forces are only those within the cell. By the forces that set off that motion, the phonons' mean energy is 63 meV, and so the Huang–Rhys factor is 16. That makes the band 0.59 eV wide at half its height in the cold, and 0.65 eV at 300 K. The two states' parabolas cross 0.20 eV up, which is the classical barrier to capture without light. Any error in HSE06's gap passes into these energies. Stiff modes rule the phonons' mean energy, so the Huang–Rhys factor is a lower bound. In our tests in GaN, this method's emission peaks were 0.15 to 0.9 eV too low.", "By this method a hole also traps itself in the perfect crystal, by 0.72 eV, so no more than the rest of its depth binds it to the defect.", "With the Fermi level less than 1.19 eV below the conduction-band bottom its energy is below zero, so it would form until it had pushed the Fermi level back. No growth is in equilibrium with so unstable a crystal. Its own atoms' chemical potentials are on average 0.07 eV higher than those that are used, and one element's may be many times that, which would shift the formation energies, but not the levels.", "Only the nearest neighbours are listed, so longer bonds may be left out. HSE06 often makes so wide a gap too narrow, by a few tenths of an eV or, in the widest, by over 2 eV, so levels may lie further from one edge or both than is given, and one just inside the true gap may be missed. The edges' error also passes into the formation energies of charged states, and of those with a shallow or localised carrier."]}, "run_times": {"this_property": ["Our DFT code, r²SCAN single point (20 atoms, 36 k-points): 11 s on 4 vCPUs (AMD EPYC).", "Our DFT code, HSE06 single point with band energies (20 atoms, 36 k-points, bands at 1 k-point): 84 s on 16 vCPUs (AMD EPYC).", "Our DFT code, r²SCAN single point with band energies (20 atoms, 75 k-points, bands at 4 k-points): 15 s on 4 vCPUs (AMD EPYC).", "Our DFT code, r²SCAN DFPT Γ-point phonons, permittivity and Born charges with their ground state (20 atoms, 60 k-points, further k-points of its own for the field's response): 91 s on 16 vCPUs (AMD EPYC).", "pydefect, finite-size charge corrections, 17 runs: 2 to 3 s each on 4 vCPUs (AMD EPYC), summing to 36 s.", "Our DFT code, r²SCAN single point, 3 runs (80 atoms, 1 k-point): from 20 s to 78 s (both of those: charged cell) on 4 vCPUs (Intel Xeon), summing to 2.0 min.", "Our DFT code, r²SCAN single point with band energies (20 atoms, 75 k-points, bands at 14 k-points): 59 s on 4 vCPUs (Intel Xeon).", "Its runs, timed or not, include those on the perfect crystal, and any on an element, but not those behind its hull of competing phases."]}}